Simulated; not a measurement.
{"formula": "Y2VRu3", "space_group": "Cmmm", "property": "relaxed structure and formation energy", "method": {"name": "r²SCAN", "program": "dft", "known_error": "On alloys and other crystals with few anions or none in our tests, it missed measured formation enthalpies by 0.05 eV per atom and volumes by 1.5% on average. Its competing phases and elements may have used any of our builds. Put on one zero, their energies agreed within 0.13 meV per atom in nine of ten, but about one magnetic run in fifty ended in another state."}, "notes": ["A learned potential took the relaxation's first steps, and DFT finished it. No distortion of lower symmetry was looked for, except any that an order of spins or orbitals brings, so the crystal may be unstable against one.", "The hull is built from a list of measured and predicted phases of these elements, in the same method. Most of those were relaxed by a learned potential and then loosely by DFT, which in a few left the potential's cell as it was.", "In our tests the cohesive energies of 22 transition metals missed by 0.4 eV per atom on average, and a compound carries its elements' errors in proportion.", "The states at the Fermi level are averaged over about 0.1 eV.", "A label such as Y1 counts that element's sites, in the structure's order.", "The formation energy is relative to hcp Y (ferromagnetic in r²SCAN, unlike the real metal; the moments lower that metal by about 40 meV per Y atom), bcc V and hcp Ru."], "caution": "Some of these results are doubtful; see the notes after them.", "structure": {"cell": {"a": 4.576, "b": 13.705, "c": 6.669}, "sites": [["Y", "2a", 0, 0, 0], ["Y", "2d", 0, 0, 0.5], ["Y", "4i", 0, 0.3344, 0], ["V", "4j", 0, 0.3279, 0.5], ["Ru", "4l", 0, 0.5, 0.2735], ["Ru", "8n", 0, 0.177, 0.2847]], "relaxed_in": "r²SCAN", "before_relaxation": {"source": "a guess, made by putting other elements into a known structure and scaling its cell", "space_group": "Cmmm", "cell": {"a": 4.611, "b": 13.811, "c": 6.597}, "sites": [["Y", "2a", 0, 0, 0], ["Y", "2d", 0, 0, 0.5], ["Y", "4i", 0, 0.3338, 0], ["V", "4j", 0, 0.3328, 0.5], ["Ru", "4l", 0, 0.5, 0.2629], ["Ru", "8n", 0, 0.172, 0.2688]]}}, "values": {"formation_energy_eV_per_atom": -0.243, "energy_above_hull_meV_per_atom": 103, "cohesive_energy_eV_per_atom": 5.54, "band_gap_eV": 0.0, "states_at_fermi_level_per_eV_per_atom": 0.32, "unenhanced_sommerfeld_coefficient_mJ_per_K2_per_mol_of_atoms": 0.76, "density_g_per_cm3": 8.45, "volume_Å3_per_atom": 17.43, "magnetic_order": "none", "dimensions_of_bonding": 3, "is_polar": false, "nearest_neighbours_Å": {"V–Ru": 2.52, "Y–Ru": 2.74}, "neighbours": {"Y1": "8 Ru (4 at 2.93 and 4 at 3.08 Å) and 6 Y (4 at 3.22 and 2 at 3.33 Å)", "Y2": "8 Ru (4 at 2.74 and 4 at 2.82 Å), 4 V at 3.29 Å and 2 Y at 3.33 Å", "Y3": "8 Ru (2 at 2.87, 2 at 2.91 and 4 at 2.98 Å), 4 Y (2 at 3.22 and 2 at 3.25 Å) and 2 V at 3.34 Å", "V": "8 Ru (2 at 2.52, 4 at 2.70 and 2 at 2.80 Å), 2 V at 3.13 Å and 4 Y (2 at 3.29 and 2 at 3.34 Å)", "Ru1": "6 Y (2 at 2.74, 2 at 2.91 and 2 at 2.93 Å), 2 V at 2.80 Å and 5 Ru (1 at 3.02 and 4 at 3.34 Å)", "Ru2": "3 V (1 at 2.52 and 2 at 2.70 Å), 5 Y at 2.82 to 3.08 Å and 5 Ru (1 at 2.87, 2 at 3.04 and 2 at 3.34 Å)"}, "lowest_mixture_of_other_formulas": [{"formula": "YRu2", "space_group": "P6_3/mmc", "share_of_atoms": 0.438, "formation_energy_eV_per_atom": -0.314, "structure_is_from": "the Materials Project"}, {"formula": "Y3Ru2", "space_group": "I4/mmm", "share_of_atoms": 0.312, "formation_energy_eV_per_atom": -0.331, "structure_is_by_analogy": true}, {"formula": "V2Ru", "space_group": "I4/mmm", "share_of_atoms": 0.25, "formation_energy_eV_per_atom": -0.374, "structure_is_from": "OQMD"}], "energy_above_that_mixture_meV_per_atom": 92}, "notes_on_the_results": {"notes": ["The crystal lies 103 meV per atom above another structure of this formula, one built by analogy with a form of Y₂NpRu₃, in space group P6_3/mmc. That structure has a formation energy of −0.346 eV per atom and 17.6 Å³ per atom, and is listed with 12 atoms in its primitive cell. On its own mesh of k-points, that structure's gap is zero in r²SCAN.", "No lower state came from starting with parallel or opposed spins."]}, "run_times": {"relaxation_and_ground_state": ["The learned potential PET-OMat, first guess at the structure, which DFT may not use (12 atoms): 9 s on 4 vCPUs (Intel Xeon).", "r²SCAN single point, 7 runs (12 atoms): from 15 s (160 k-points, light settings) to 41 s (160 k-points, spin-polarised, light settings) on 4 vCPUs (Intel Xeon), summing to 3.1 min.", "r²SCAN single point, 5 runs: from 10 s (12 atoms, 432 k-points) to 30 s (24 atoms, 80 k-points, spin-polarised, light settings) on 16 vCPUs (Intel Xeon), summing to 2.0 min.", "r²SCAN relaxation, 2 runs (12 atoms): 19 s (432 k-points, 3 steps) and 26 s (192 k-points, 5 steps) on 16 vCPUs (Intel Xeon).", "r²SCAN single point with band energies (12 atoms, 192 k-points, bands at 188 k-points): 15 s on 16 vCPUs (Intel Xeon).", "Together these used 60 vCPU-minutes."]}}